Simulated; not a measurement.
{"formula": "FeGa(BO3)2", "space_group": "R-3", "property": "altermagnetism and spin splitting", "method": {"name": "r²SCAN+U (U = 2.5 eV on Fe)", "program": "dft", "known_error": "Its classing of a given order agreed with a second analysis for all 137 antiferromagnets in our tests, so it is as sure as the calculated order and structure."}, "notes": ["The remaining notes are on the crystal's structure and ground state.", "In our tests on oxides, the gap in r²SCAN with a U missed measured ones by 0.5 eV on average, and was about as often too wide as too narrow.", "r²SCAN+U can choose the wrong magnetic order, or give one to a crystal that really has none."], "values": {"is_altermagnet": false, "largest_spin_moment_within_a_sphere_μB": 4.09}, "structure": {"cell": {"a": 4.605, "c": 14.382}, "sites": [["Fe", "3a", 0, 0, 0], ["Ga", "3b", 0, 0, 0.5], ["B", "6c", 0, 0, 0.248], ["O", "18f", 0.0046, 0.3012, 0.2486]], "relaxed_in": "r²SCAN+U (U = 2.5 eV on Fe)", "starting_structure": "a calculated one from the Alexandria database"}, "ground_state": {"method": "r²SCAN+U", "program": "dft", "energy_above_hull_meV_per_atom": 5, "magnetic_order": "antiferromagnetic"}, "notes_on_the_results": {"notes": ["In the calculated order, spins are opposed in 2/3 of the Fe–Fe pairs at 4.61 Å and in 2/3 at 5.48 Å. The real crystal's pattern can be another.", "It isn't an altermagnet, since a translation takes one spin's atoms to the other's, which makes the two spins' bands the same at every k-point. None of the orders that were searched is one."]}}